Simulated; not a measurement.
{"pair": "Ir–Au", "atomic_numbers": [77, 79], "series": ["Short-range repulsion between Ir and another atom", "Short-range repulsion between Au and another atom"], "about": "The energy of two neutral atoms as they're pushed together, over that of the separate atoms in the same method. It sets how an ion scatters and slows in plasma etching, sputtering and implantation. Each value is that of the lowest electronic state found with the nuclei at rest. A real collision can be too fast to stay in that state, and can eject electrons, and in a solid the neighbours change the last few eV.", "method": "All-electron calculations in PySCF, spin-unrestricted, with scalar relativity (spin-free X2C), Gaussian nuclei, density fitting and no spin–orbit coupling. The basis is Dyall's uncontracted all-electron triple-zeta one, to which we added even-tempered diffuse functions, and d and f functions in its gaps. It has no counterpoise correction. Of the functionals, r²SCAN is the main one, and only ωB97M-V has a term for dispersion.", "search": "At each distance r²SCAN searched the spins and the numbers of filled σ, π, δ and φ orbitals, in the like double-zeta basis, with real orbitals and the symmetry C2v. It moved one electron at a time, tried the neighbouring distances' configurations and orbitals, and tried opposite spins on the two atoms. The other methods ranked up to twelve of its configurations within 2 eV of its lowest, in that basis. Its own lowest few and each of theirs were then run in the triple-zeta basis, where each method gives its lowest. They all start from r²SCAN's orbitals, so they can miss a state that it puts higher or lacks, as where Hartree–Fock would part the two spins further, or slide into another of the same symmetry. No solution's stability was tested, so one may be a saddle point, and too high. For each free atom, up to eight within 2 eV were run in every method. A d-block atom was also run from every high-spin filling of its s and d orbitals, and of their hybrids. Under about 100 eV, Hartree–Fock then made a like search of its own for the pair, and gives the lower of its two results. MP2 and CCSD(T) weren't run on that search's states.", "correlated_methods": "CCSD(T) is unrestricted MP2 in the triple-zeta basis, plus the difference between CCSD(T) and MP2 in the double-zeta one, without its highest empty orbitals. For the pair it's the lowest over the configurations that are lowest in r²SCAN, ωB97M-V or MP2. A run with an amplitude over 0.6 has broken down, and isn't counted, for the pair or for an atom. CCSD(T) also needs the same Hartree–Fock determinant in both bases. So under 100 eV it isn't given where a jump in the difference between their MP2 correlation energies suggests otherwise, as at about 0.2% of points. MP2 and CCSD(T) correlate the outer 20 of the 156 electrons, and are given only at distances where a gap still lies between those and the rest. In MP2 tests of four heavy pairs that freeze shallow shells, that raised the repulsion by up to 4% at 20 to 110 eV, and by up to 16% at a few eV.", "formulas": "ZBL, Kr–C and Molière aren't calculations of this pair. They're the general screened Coulomb formulas that simulators of sputtering and implantation use, with the last two on Firsov's screening length, as in SDTrimSP's manual (Mutzke et al., report IPP 2019-02).", "numerical_checks": "A sample of 89 pairs was searched again, about twice as widely. Atoms with open d shells are the hardest to search, and there is one such atom in 39 of those pairs, and two in 14. Of the sample's 1845 distances, the second search was over 0.05 eV lower at 5 (at worst by 0.08 eV, for Mg–La at 2.2 Å, or 4% of its energy of 2.11 eV), and the first at 4 (at worst by 0.12 eV, for Br–Zr at 2 Å, or 7.1% of its energy of -1.67 eV). At 24 test geometries of 12 pairs, a much finer grid, exact integrals on the same density, and dropping fewer nearly dependent functions each moved r²SCAN's repulsion by at most 0.004 eV, and at most 0.7%.", "lab_check": "This sort of pair hasn't been checked against measurements, which we have only for pairs of noble gases. Pairs of noble gases missed our check against 26 curves of 14 pairs, which were fitted to the scattering of fast beams between 1954 and 1974, and mostly come from one review (Leonas, Sov. Phys. Usp. 15, 266 (1973)). At the middles of those curves, from 0.4 to 78 eV, r²SCAN's closest approach is off by a mean 5.4% (the mark was 5%, the signed mean is +3.7% and the worst 13%), CCSD(T)'s by 5.4% and the ZBL formula's by 9.7%. In its changes between pairs, of a mean 0.61 Å, r²SCAN is off by 21% (the mark was a third), with the right sign in 219 of the 222 over 0.1 Å.", "doubts": ["All the methods lack spin–orbit coupling, which is strong in Ir. In rough tests of six pairs with W, Pt, Pb or Bi (smeared r²SCAN without spin, in the double-zeta basis), it raised the repulsion by 8 to 48% at 2 to 5 eV, and moved it by up to 5% near 35 eV, and by at most 0.6% over 200 eV. So the last few eV are probably too low, and the free atom's spin needn't be the real one's.", "Some of these results are doubtful; see the notes after them."], "free_atoms_in_r²SCAN": {"Ir": {"spin": 3, "highest_filled_level_eV": -5.71}, "Au": {"spin": 1, "highest_filled_level_eV": -6.33}}, "energies_eV": [{"distance_Å": 0.45, "r²SCAN": 7967.8, "LDA": 7948.0, "PBE0": 7962.2, "ωB97M-V": 7966.4, "Hartree–Fock": 7974.1, "MP2": 7968.3, "CCSD(T)": 7969.6, "ZBL": 9251.3, "Kr–C": 7533.3, "Molière": 9693.9}, {"distance_Å": 0.5, "r²SCAN": 5534.0, "LDA": 5517.6, "PBE0": 5529.1, "ωB97M-V": 5532.3, "Hartree–Fock": 5536.4, "ZBL": 6618.8, "Kr–C": 5299.0, "Molière": 7006.7}, {"distance_Å": 0.6, "r²SCAN": 2847.1, "LDA": 2836.0, "PBE0": 2844.3, "ωB97M-V": 2846.5, "Hartree–Fock": 2847.9, "ZBL": 3572.1, "Kr–C": 2766.3, "Molière": 3775.6}, {"distance_Å": 0.7, "r²SCAN": 1580.7, "LDA": 1572.4, "PBE0": 1579.1, "ωB97M-V": 1580.7, "Hartree–Fock": 1582.9, "ZBL": 2033.1, "Kr–C": 1521.9, "Molière": 2095.2}, {"distance_Å": 0.8, "r²SCAN": 914.5, "LDA": 908.1, "PBE0": 913.5, "ωB97M-V": 914.7, "Hartree–Fock": 917.2, "ZBL": 1204.6, "Kr–C": 868.4, "Molière": 1187.3}, {"distance_Å": 0.9, "r²SCAN": 544.7, "LDA": 539.7, "PBE0": 544.2, "ωB97M-V": 545.0, "Hartree–Fock": 547.3, "ZBL": 737.4, "Kr–C": 508.3, "Molière": 683.6}, {"distance_Å": 1.0, "r²SCAN": 332.1, "LDA": 328.2, "PBE0": 331.9, "ωB97M-V": 332.5, "Hartree–Fock": 334.8, "MP2": 333.4, "CCSD(T)": 334.0, "ZBL": 464.1, "Kr–C": 303.1, "Molière": 398.5}, {"distance_Å": 1.1, "r²SCAN": 206.3, "LDA": 202.8, "PBE0": 206.3, "ωB97M-V": 206.8, "Hartree–Fock": 209.4, "MP2": 207.3, "CCSD(T)": 208.0, "ZBL": 299.4, "Kr–C": 183.2, "Molière": 234.6}, {"distance_Å": 1.2, "r²SCAN": 130.2, "LDA": 126.9, "PBE0": 130.2, "ωB97M-V": 130.7, "Hartree–Fock": 133.8, "MP2": 130.8, "CCSD(T)": 131.7, "ZBL": 197.5, "Kr–C": 112.0, "Molière": 139.3}, {"distance_Å": 1.3, "r²SCAN": 82.72, "LDA": 79.67, "PBE0": 83.0, "ωB97M-V": 83.49, "Hartree–Fock": 87.19, "MP2": 83.08, "CCSD(T)": 84.23, "ZBL": 132.9, "Kr–C": 68.97, "Molière": 83.3}, {"distance_Å": 1.4, "r²SCAN": 51.97, "LDA": 49.29, "PBE0": 52.51, "ωB97M-V": 53.11, "Hartree–Fock": 57.12, "MP2": 52.12, "CCSD(T)": 53.46, "ZBL": 91.04, "Kr–C": 42.77, "Molière": 50.1}, {"distance_Å": 1.5, "r²SCAN": 32.15, "LDA": 29.79, "PBE0": 32.84, "ωB97M-V": 33.48, "Hartree–Fock": 37.65, "MP2": 32.28, "CCSD(T)": 33.57, "ZBL": 63.38, "Kr–C": 26.68, "Molière": 30.29}, {"distance_Å": 1.6, "r²SCAN": 19.39, "LDA": 17.31, "PBE0": 20.16, "ωB97M-V": 20.81, "Hartree–Fock": 24.76, "MP2": 19.75, "CCSD(T)": 20.75, "ZBL": 44.75, "Kr–C": 16.72, "Molière": 18.39}, {"distance_Å": 1.8, "r²SCAN": 5.875, "LDA": 4.262, "PBE0": 6.658, "ωB97M-V": 7.204, "Hartree–Fock": 10.3, "MP2": 6.244, "CCSD(T)": 7.047, "ZBL": 23.12, "Kr–C": 6.641, "Molière": 6.858}, {"distance_Å": 2.0, "r²SCAN": 0.314, "LDA": -0.939, "PBE0": 0.956, "ωB97M-V": 1.334, "Hartree–Fock": 3.876, "MP2": 0.531, "CCSD(T)": 1.176, "ZBL": 12.39, "Kr–C": 2.672, "Molière": 2.59}, {"distance_Å": 2.2, "r²SCAN": -1.9, "LDA": -2.897, "PBE0": -1.398, "ωB97M-V": -1.162, "Hartree–Fock": 1.019, "MP2": -1.731, "CCSD(T)": -1.273, "ZBL": 6.828, "Kr–C": 1.086, "Molière": 0.988}, {"distance_Å": 2.4, "r²SCAN": -2.473, "LDA": -3.304, "PBE0": -2.129, "ωB97M-V": -1.944, "Hartree–Fock": -0.147, "MP2": -2.36, "CCSD(T)": -2.015, "ZBL": 3.836, "Kr–C": 0.445, "Molière": 0.38}], "closest_approach": {"about": "The turning point of a head-on collision with that energy in the centre-of-mass frame, by interpolating each method's energies.", "values": [{"energy_eV": 1, "distance_Å": {"r²SCAN": 1.962, "LDA": 1.902, "PBE0": 1.997, "ωB97M-V": 2.019, "Hartree–Fock": 2.202, "MP2": 1.974, "CCSD(T)": 2.01, "ZBL": 2.885, "Kr–C": 2.218, "Molière": 2.197}, "formulas'_errors_in_%_of_r²SCAN's_distance": {"ZBL": 47.0, "Kr–C": 13.1, "Molière": 12.0}, "of_the_methods_but_Hartree–Fock": {"spread_in_%_of_r²SCAN's_distance": 6.0, "against_ZBL": "all stop the atoms closer together"}}, {"energy_eV": 3, "distance_Å": {"r²SCAN": 1.881, "LDA": 1.835, "PBE0": 1.907, "ωB97M-V": 1.924, "Hartree–Fock": 2.046, "MP2": 1.891, "CCSD(T)": 1.917, "ZBL": 2.487, "Kr–C": 1.974, "Molière": 1.97}, "formulas'_errors_in_%_of_r²SCAN's_distance": {"ZBL": 32.2, "Kr–C": 5.0, "Molière": 4.7}, "of_the_methods_but_Hartree–Fock": {"spread_in_%_of_r²SCAN's_distance": 4.7, "against_ZBL": "all stop the atoms closer together"}}, {"energy_eV": 10, "distance_Å": {"r²SCAN": 1.718, "LDA": 1.689, "PBE0": 1.732, "ωB97M-V": 1.743, "Hartree–Fock": 1.806, "MP2": 1.725, "CCSD(T)": 1.74, "ZBL": 2.071, "Kr–C": 1.711, "Molière": 1.723}, "formulas'_errors_in_%_of_r²SCAN's_distance": {"ZBL": 20.6, "Kr–C": -0.4, "Molière": 0.3}, "of_the_methods_but_Hartree–Fock": {"spread_in_%_of_r²SCAN's_distance": 3.1, "against_ZBL": "all stop the atoms closer together"}}, {"energy_eV": 30, "distance_Å": {"r²SCAN": 1.514, "LDA": 1.499, "PBE0": 1.519, "ωB97M-V": 1.523, "Hartree–Fock": 1.555, "MP2": 1.515, "CCSD(T)": 1.524, "ZBL": 1.72, "Kr–C": 1.475, "Molière": 1.502}, "formulas'_errors_in_%_of_r²SCAN's_distance": {"ZBL": 13.6, "Kr–C": -2.6, "Molière": -0.8}, "of_the_methods_but_Hartree–Fock": {"spread_in_%_of_r²SCAN's_distance": 1.7, "against_ZBL": "all stop the atoms closer together"}}, {"energy_eV": 100, "distance_Å": {"r²SCAN": 1.258, "LDA": 1.251, "PBE0": 1.259, "ωB97M-V": 1.26, "Hartree–Fock": 1.268, "MP2": 1.259, "CCSD(T)": 1.262, "ZBL": 1.375, "Kr–C": 1.223, "Molière": 1.264}, "formulas'_errors_in_%_of_r²SCAN's_distance": {"ZBL": 9.3, "Kr–C": -2.8, "Molière": 0.5}, "of_the_methods_but_Hartree–Fock": {"spread_in_%_of_r²SCAN's_distance": 0.8, "against_ZBL": "all stop the atoms closer together"}}, {"energy_eV": 300, "distance_Å": {"r²SCAN": 1.021, "LDA": 1.018, "PBE0": 1.021, "ωB97M-V": 1.021, "Hartree–Fock": 1.023, "MP2": 1.023, "CCSD(T)": 1.023, "ZBL": 1.1, "Kr–C": 1.002, "Molière": 1.053}, "formulas'_errors_in_%_of_r²SCAN's_distance": {"ZBL": 7.7, "Kr–C": -1.9, "Molière": 3.2}, "of_the_methods_but_Hartree–Fock": {"spread_in_%_of_r²SCAN's_distance": 0.5, "against_ZBL": "all stop the atoms closer together"}}, {"energy_eV": 1000, "distance_Å": {"r²SCAN": 0.783, "LDA": 0.782, "PBE0": 0.783, "ωB97M-V": 0.783, "Hartree–Fock": 0.784, "ZBL": 0.837, "Kr–C": 0.774, "Molière": 0.831}, "formulas'_errors_in_%_of_r²SCAN's_distance": {"ZBL": 6.9, "Kr–C": -1.1, "Molière": 6.1}, "of_the_methods_but_Hartree–Fock": {"spread_in_%_of_r²SCAN's_distance": 0.2, "against_ZBL": "all stop the atoms closer together"}}, {"energy_eV": 3000, "distance_Å": {"r²SCAN": 0.592, "LDA": 0.591, "PBE0": 0.591, "ωB97M-V": 0.592, "Hartree–Fock": 0.592, "ZBL": 0.63, "Kr–C": 0.587, "Molière": 0.639}, "formulas'_errors_in_%_of_r²SCAN's_distance": {"ZBL": 6.5, "Kr–C": -0.8, "Molière": 7.9}, "of_the_methods_but_Hartree–Fock": {"spread_in_%_of_r²SCAN's_distance": 0.1, "against_ZBL": "all stop the atoms closer together"}}]}, "momentum_transfer_cross_section": {"about": "The classical scattering integral of 1 − cos θ over the impact area, at that energy in the centre-of-mass frame, by our own quadrature. A calculated curve counts only where it's positive, so the pair's attraction is left out. The nuclear stopping is the energy that the moving atom loses to one at rest, integrated over the impact area, and so is that area times half its loss in a head-on collision. It's for the elements' mean masses, and leaves out electronic stopping.", "values": [{"energy_eV": 100, "area_Å²": {"r²SCAN": 5.62, "LDA": 5.55, "PBE0": 5.63, "ωB97M-V": 5.64, "Hartree–Fock": 5.74, "MP2": 5.62, "CCSD(T)": 5.66, "ZBL": 6.77, "Kr–C": 5.24, "Molière": 5.54}, "formulas'_errors_in_%_of_r²SCAN's_area": {"ZBL": 20.4, "Kr–C": -6.7, "Molière": -1.4}, "nuclear_stopping": {"Ir on Au": {"energy_in_the_laboratory_eV": 198, "eV_Å²": {"r²SCAN": 555.0, "ZBL": 668.0}}, "Au on Ir": {"energy_in_the_laboratory_eV": 202, "eV_Å²": {"r²SCAN": 569.0, "ZBL": 685.0}}}}, {"energy_eV": 300, "area_Å²": {"r²SCAN": 3.78, "LDA": 3.76, "PBE0": 3.78, "ωB97M-V": 3.78, "Hartree–Fock": 3.79, "MP2": 3.79, "CCSD(T)": 3.79, "ZBL": 4.39, "Kr–C": 3.6, "Molière": 3.92}, "formulas'_errors_in_%_of_r²SCAN's_area": {"ZBL": 16.0, "Kr–C": -4.9, "Molière": 3.7}, "nuclear_stopping": {"Ir on Au": {"energy_in_the_laboratory_eV": 593, "eV_Å²": {"r²SCAN": 1120.0, "ZBL": 1300.0}}, "Au on Ir": {"energy_in_the_laboratory_eV": 607, "eV_Å²": {"r²SCAN": 1150.0, "ZBL": 1330.0}}}}, {"energy_eV": 1000, "area_Å²": {"r²SCAN": 2.28, "LDA": 2.27, "PBE0": 2.28, "ωB97M-V": 2.28, "Hartree–Fock": 2.28, "ZBL": 2.6, "Kr–C": 2.21, "Molière": 2.51}, "formulas'_errors_in_%_of_r²SCAN's_area": {"ZBL": 14.2, "Kr–C": -2.9, "Molière": 10.3}, "nuclear_stopping": {"Ir on Au": {"energy_in_the_laboratory_eV": 1976, "eV_Å²": {"r²SCAN": 2250.0, "ZBL": 2570.0}}, "Au on Ir": {"energy_in_the_laboratory_eV": 2025, "eV_Å²": {"r²SCAN": 2310.0, "ZBL": 2630.0}}}}, {"energy_eV": 3000, "area_Å²": {"r²SCAN": 1.34, "LDA": 1.34, "PBE0": 1.34, "ωB97M-V": 1.34, "Hartree–Fock": 1.34, "ZBL": 1.52, "Kr–C": 1.32, "Molière": 1.54}, "formulas'_errors_in_%_of_r²SCAN's_area": {"ZBL": 13.6, "Kr–C": -1.7, "Molière": 15.3}, "nuclear_stopping": {"Ir on Au": {"energy_in_the_laboratory_eV": 5928, "eV_Å²": {"r²SCAN": 3970.0, "ZBL": 4510.0}}, "Au on Ir": {"energy_in_the_laboratory_eV": 6074, "eV_Å²": {"r²SCAN": 4060.0, "ZBL": 4620.0}}}}]}, "electronic_states": {"about": "In r²SCAN. The screening is the energy as a share of the bare nuclei's repulsion. The spin is the excess of electrons with one spin over those with the other, or 2S. Where S² is well over S(S + 1), the determinant mixes several spin states, and its spin needn't be the true ground state's. Other methods' spins are given where their lowest configuration's differs. A dipole is positive if the second atom's end is. The next configuration's energy is over the lowest's, and is given only where one that was run lies within 1 eV. It has to differ in its numbers of σ, π, δ or φ electrons, or of doubly filled orbitals.", "values": [{"distance_Å": 0.45, "screening": 0.0409, "electrons": "51 σ, 64 π, 32 δ, 9 φ", "spin": 2, "S²": 2.01, "highest_filled_level_eV": -3.74, "dipole_D": 0.12, "starts_tried": 16}, {"distance_Å": 0.5, "screening": 0.0316, "electrons": "52 σ, 64 π, 32 δ, 8 φ", "spin": 0, "S²": 0.0, "highest_filled_level_eV": -4.87, "dipole_D": -0.72, "starts_tried": 9}, {"distance_Å": 0.6, "screening": 0.0195, "electrons": "52 σ, 64 π, 32 δ, 8 φ", "spin": 0, "S²": 0.74, "highest_filled_level_eV": -5.43, "dipole_D": -0.42, "starts_tried": 13}, {"distance_Å": 0.7, "screening": 0.0126, "electrons": "52 σ, 64 π, 32 δ, 8 φ", "spin": 0, "S²": 0.79, "highest_filled_level_eV": -5.87, "dipole_D": -0.56, "next_configuration_eV": 0.25, "starts_tried": 14}, {"distance_Å": 0.8, "screening": 0.00835, "electrons": "53 σ, 63 π, 32 δ, 8 φ", "spin": 2, "S²": 2.01, "highest_filled_level_eV": -5.52, "dipole_D": -1.36, "next_configuration_eV": 0.41, "starts_tried": 15}, {"distance_Å": 0.9, "screening": 0.0056, "electrons": "54 σ, 62 π, 32 δ, 8 φ", "spin": 2, "S²": 2.01, "highest_filled_level_eV": -5.22, "dipole_D": 1.14, "next_configuration_eV": 0.0, "starts_tried": 12}, {"distance_Å": 1.0, "screening": 0.00379, "electrons": "54 σ, 62 π, 32 δ, 8 φ", "spin": 2, "S²": 2.01, "highest_filled_level_eV": -5.38, "dipole_D": 0.87, "next_configuration_eV": 0.55, "starts_tried": 13}, {"distance_Å": 1.1, "screening": 0.00259, "electrons": "54 σ, 62 π, 32 δ, 8 φ", "spin": 2, "S²": 2.01, "highest_filled_level_eV": -5.59, "dipole_D": 0.31, "starts_tried": 15}, {"distance_Å": 1.2, "screening": 0.00178, "electrons": "54 σ, 62 π, 32 δ, 8 φ", "spin": 2, "S²": 2.01, "highest_filled_level_eV": -5.53, "dipole_D": -0.76, "starts_tried": 15}, {"distance_Å": 1.3, "screening": 0.00123, "electrons": "54 σ, 62 π, 32 δ, 8 φ", "spin": 2, "S²": 2.01, "highest_filled_level_eV": -4.73, "dipole_D": -1.56, "spin_in_other_methods": {"Hartree–Fock": 4}, "next_configuration_eV": 0.73, "starts_tried": 17}, {"distance_Å": 1.4, "screening": 0.000831, "electrons": "54 σ, 62 π, 32 δ, 8 φ", "spin": 2, "S²": 2.02, "highest_filled_level_eV": -4.7, "dipole_D": -0.28, "spin_in_other_methods": {"Hartree–Fock": 4}, "next_configuration_eV": 0.9, "starts_tried": 18}, {"distance_Å": 1.5, "screening": 0.000551, "electrons": "54 σ, 62 π, 32 δ, 8 φ", "spin": 2, "S²": 2.05, "highest_filled_level_eV": -4.67, "dipole_D": 0.35, "next_configuration_eV": 0.85, "starts_tried": 18}, {"distance_Å": 1.6, "screening": 0.000354, "electrons": "54 σ, 62 π, 32 δ, 8 φ", "spin": 2, "S²": 2.1, "highest_filled_level_eV": -4.7, "dipole_D": 0.68, "next_configuration_eV": 0.64, "starts_tried": 17}, {"distance_Å": 1.8, "screening": 0.000121, "electrons": "54 σ, 62 π, 32 δ, 8 φ", "spin": 2, "S²": 2.16, "highest_filled_level_eV": -4.86, "dipole_D": 0.97, "spin_in_other_methods": {"Hartree–Fock": 4}, "next_configuration_eV": 0.28, "starts_tried": 20}, {"distance_Å": 2.0, "screening": 7.16e-06, "electrons": "54 σ, 63 π, 31 δ, 8 φ", "spin": 2, "S²": 2.04, "highest_filled_level_eV": -4.74, "dipole_D": 0.15, "spin_in_other_methods": {"Hartree–Fock": 4}, "next_configuration_eV": 0.19, "starts_tried": 25}, {"distance_Å": 2.2, "screening": -4.77e-05, "electrons": "54 σ, 63 π, 31 δ, 8 φ", "spin": 2, "S²": 2.03, "highest_filled_level_eV": -4.94, "dipole_D": 0.03, "next_configuration_eV": 0.06, "starts_tried": 28}, {"distance_Å": 2.4, "screening": -6.78e-05, "electrons": "54 σ, 63 π, 31 δ, 8 φ", "spin": 2, "S²": 2.03, "highest_filled_level_eV": -5.09, "dipole_D": -0.14, "next_configuration_eV": 0.01, "starts_tried": 24}]}, "convergence_with_the_basis": [{"distance_Å": 0.6, "r²SCAN_eV": {"double_zeta": 2883.8, "triple_zeta": 2847.1, "quadruple_zeta": 2839.1}, "triple_over_quadruple_in_%": 0.3}, {"distance_Å": 1.0, "r²SCAN_eV": {"double_zeta": 338.8, "triple_zeta": 332.1, "quadruple_zeta": 328.2}, "triple_over_quadruple_in_%": 1.2}, {"distance_Å": 1.5, "r²SCAN_eV": {"double_zeta": 33.43, "triple_zeta": 32.15, "quadruple_zeta": 31.9}, "triple_over_quadruple_in_%": 0.8}, {"distance_Å": 1.8, "r²SCAN_eV": {"double_zeta": 6.345, "triple_zeta": 5.875, "quadruple_zeta": 5.807}, "triple_over_quadruple_in_%": 1.2}], "against_VASP": {"about": "How close VASP's PAW files can come. These are other runs than those above: r²SCAN without spin and with Fermi smearing of 0.3 eV, for the pair and its atoms, so that both codes treat spin and occupations alike. The values are free energies. VASP had its PBE-made files, a cubic box of 11 Å and the stated cutoff. Its error is against PySCF with all electrons, and includes those of its frozen cores, its overlapping spheres, its cutoff and its box, and that of PySCF's basis. The box's reached 3.5% in tests with Cs, at 3 eV. VASP's error is given as a percentage only where the all-electron repulsion is over 3 eV. A null is a run that didn't converge or finish, as VASP's may not where its spheres overlap far.", "values": [{"distance_Å": 1.2, "all_electrons_eV": 129.7, "VASP_eV": {"Ir and Au at 400 eV": 61.55, "Ir_sv_GW and Au_sv_GW at 900 eV": 148.2}, "error_in_%": {"Ir and Au at 400 eV": -52.6, "Ir_sv_GW and Au_sv_GW at 900 eV": 14.2}}, {"distance_Å": 1.3, "all_electrons_eV": 82.0, "VASP_eV": {"Ir and Au at 400 eV": 42.39, "Ir_sv_GW and Au_sv_GW at 900 eV": 92.34}, "error_in_%": {"Ir and Au at 400 eV": -48.3, "Ir_sv_GW and Au_sv_GW at 900 eV": 12.6}}, {"distance_Å": 1.4, "all_electrons_eV": 51.34, "VASP_eV": {"Ir and Au at 400 eV": 29.46, "Ir_sv_GW and Au_sv_GW at 900 eV": 56.41}, "error_in_%": {"Ir and Au at 400 eV": -42.6, "Ir_sv_GW and Au_sv_GW at 900 eV": 9.9}}, {"distance_Å": 1.5, "all_electrons_eV": 31.57, "VASP_eV": {"Ir and Au at 400 eV": 20.26, "Ir_sv_GW and Au_sv_GW at 900 eV": 33.84}, "error_in_%": {"Ir and Au at 400 eV": -35.8, "Ir_sv_GW and Au_sv_GW at 900 eV": 7.2}}, {"distance_Å": 1.6, "all_electrons_eV": 18.8, "VASP_eV": {"Ir and Au at 400 eV": 13.38, "Ir_sv_GW and Au_sv_GW at 900 eV": 19.79}, "error_in_%": {"Ir and Au at 400 eV": -28.8, "Ir_sv_GW and Au_sv_GW at 900 eV": 5.3}}, {"distance_Å": 1.8, "all_electrons_eV": 5.17, "VASP_eV": {"Ir and Au at 400 eV": 4.198, "Ir_sv_GW and Au_sv_GW at 900 eV": 5.368}, "error_in_%": {"Ir and Au at 400 eV": -18.8, "Ir_sv_GW and Au_sv_GW at 900 eV": 3.8}}, {"distance_Å": 2.0, "all_electrons_eV": -0.45, "VASP_eV": {"Ir and Au at 400 eV": -0.533, "Ir_sv_GW and Au_sv_GW at 900 eV": -0.389}}, {"distance_Å": 2.2, "all_electrons_eV": -2.498, "VASP_eV": {"Ir and Au at 400 eV": -2.451, "Ir_sv_GW and Au_sv_GW at 900 eV": -2.459}}, {"distance_Å": 2.4, "all_electrons_eV": -2.956, "VASP_eV": {"Ir and Au at 400 eV": -2.908, "Ir_sv_GW and Au_sv_GW at 900 eV": -2.919}}]}, "notes_on_the_results": {"doubts": ["At 1.6, 1.8 Å a coupled-cluster amplitude is over 0.25, so one determinant describes the pair poorly, and MP2 and CCSD(T) are less sure there."]}, "run_times": ["a free atom's levels in PySCF, in r²SCAN and then Hartree–Fock, to choose its frozen core, 2 runs (1 atoms): 10 to 28 s each on 16 vCPUs (AMD EPYC).", "all-electron runs of a free atom in PySCF: a search of its configurations in r²SCAN, and then LDA, PBE0, ωB97M-V, Hartree–Fock, MP2 and CCSD(T), 2 runs (1 atoms): 216 to 340 s each on 16 vCPUs (AMD EPYC).", "all-electron runs of the pair at each distance in PySCF: a search of its configurations in r²SCAN, and then LDA, PBE0, ωB97M-V, Hartree–Fock, MP2 and CCSD(T) (2 atoms): 21,258 s on 32 vCPUs (Intel Xeon).", "a search of the pair's configurations, in all-electron Hartree–Fock in PySCF (2 atoms): 16,089 s on 32 vCPUs (AMD EPYC).", "all-electron runs of a free atom in PySCF, from each high-spin filling of its s and d orbitals: r²SCAN, LDA, PBE0, ωB97M-V, Hartree–Fock, MP2 and CCSD(T), 2 runs (1 atoms): 109 to 779 s each on 16 vCPUs (AMD EPYC).", "all-electron r²SCAN single points without spin in PySCF, of the pair and its atoms (2 atoms): 585 s on 16 vCPUs (AMD EPYC)."]}